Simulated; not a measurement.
{"formula": "Mn0.75Fe0.25CoP", "space_group": "Pnma", "property": "random alloy", "of": {"alloy": "Mn1-xFexCoP", "x": 0.25}, "method": {"name": "r²SCAN on a special quasirandom cell of 60 atoms, at 0 K and without the entropy of mixing", "program": "The DFT code, and icet 4.0 for the arrangement", "known_error": "We have no test on such alloys, and in our tests on eight alloys of two metals, the mixing energy missed the measured or fitted one by 17 meV per atom on average, and by 48 in Cu–Au."}, "notes": ["The cell's spins were started in the ferromagnetic order that was found for MnCoP, but any on Fe as they lie in FeCoP. No other start was tried, so a lower state may exist, and a real alloy's spins may be disordered. The mixing energy is taken from each end member's own lowest state, which for FeCoP is ferromagnetic.", "In our tests on metals, r²SCAN made strong magnets' moments 14% too large on average, and gave moments to many that have no magnetic order, which can also shift a mixing energy.", "Without a U, r²SCAN's gap in a compound with moments on an open d shell can be several times too narrow, or missing.", "r²SCAN puts the magnetic metals Cr, Fe and Co too low in energy beside many of their compounds, so one that has been made can seem unstable, most of all where that element is among its competing phases. In our tests, the formation energies of CoSb, Co₂P, Zr₂Co, HfCo₂, FeGe, FeSi and Cr₃Si lay about 0.1 to 0.2 eV per atom above measured ones, but those of Pt's alloys with Cr or Fe (CrPt₃, FePt, FePt₃ and Fe₃Pt) lay about as far below."], "caution": "Some of these results are doubtful; see the notes after them.", "values": {"mixing_energy_meV_per_atom": 0.8, "interaction_parameter_eV_per_shared_site": 0.013, "formation_energy_eV_per_atom": -0.588, "net_spin_moment_μB_per_atom": 0.99, "mean_sizes_of_spin_moments_in_atomic_spheres_μB": {"Mn": 3.13, "Fe": 2.46, "Co": 0.13, "P": 0.06}, "density_g_per_cm3": 7.17, "volume_Å3_per_atom": 11.19, "volume_above_vegards_law_percent": 0.3}, "structure": {"cell": {"a": 5.915, "b": 3.442, "c": 6.598}, "sites": [[{"Mn": 0.75, "Fe": 0.25}, "4c", 0.0274, 0.25, 0.1656], ["Co", "4c", 0.1409, 0.25, 0.5657], ["P", "4c", 0.2694, 0.25, 0.8741]], "relaxed_in": "r²SCAN", "starting_structure": "one between the relaxed MnCoP and FeCoP, both begun in the structure of MnCoP, which is a measured one from the Crystallography Open Database"}, "ground_state": {"method": "r²SCAN", "program": "dft", "energy_above_hull_meV_per_atom": 1}, "notes_on_the_results": {"notes": ["Those differ slightly, which adds to the error of any difference between the runs, and can by itself fail a check.", "The mixing energy takes the end members on the cell's own k-points, and would be 0.8 meV per atom with them on their usual meshes. In our tests on small cells of metals, the k-points left errors of up to 4 meV per atom in the mixing energy.", "The structure is the supercell's average, in MnCoP's symmetry, and the atoms lie up to 0.07 Å from its sites. A learned potential took the relaxation's first steps, and DFT finished it.", "The formation energy is relative to antiferromagnetic δ-Mn (lower in r²SCAN than its usual form), ferromagnetic bcc Fe, ferromagnetic fcc Co (lower in r²SCAN than its usual form) and black P (measured enthalpies usually start from red P or else from white P, which lies higher)."]}, "run_times": {"this_property": ["r²SCAN single point, 4 runs (12 atoms, spin-polarised): from 14 s (72 k-points) to 24 s (320 k-points, light settings) on 4 vCPUs (AMD EPYC), summing to 77 s.", "r²SCAN single point, 16 runs (spin-polarised): from 9 s (12 atoms, 360 k-points, light settings) to 64 s (24 atoms, 300 k-points) on 16 vCPUs (AMD EPYC), summing to 5.9 min.", "r²SCAN relaxation, 3 runs (spin-polarised, 6 steps): from 18 s (12 atoms, 280 k-points) to 47 s (24 atoms, 162 k-points) on 16 vCPUs (AMD EPYC), summing to 97 s.", "r²SCAN single point with band energies (12 atoms, 660 k-points, bands at 282 k-points, spin-polarised): 26 s on 16 vCPUs (AMD EPYC).", "The learned potential PET-OMat, first guess at the structure, which DFT may not use (12 atoms): 8 s on 4 vCPUs (AMD EPYC).", "r²SCAN single point, 2 runs (12 atoms): 9 s (360 k-points, light settings) and 15 s (72 k-points, spin-polarised) on 4 vCPUs (AMD EPYC).", "r²SCAN single point, 28 runs (spin-polarised): from 6 s (12 atoms, 360 k-points, light settings) to 8.1 min (60 atoms, 160 k-points) on 16 vCPUs, summing to 18 min.", "r²SCAN relaxation, 6 runs (spin-polarised): from 14 s (12 atoms, 320 k-points, 7 steps) to 6.9 min (60 atoms, 64 k-points, 7 steps) on 16 vCPUs, summing to 9.5 min.", "r²SCAN single point (12 atoms, 320 k-points, spin-polarised, light settings): 1.9 min on 16 vCPUs (AMD EPYC).", "r²SCAN single point with band energies (12 atoms, 720 k-points, bands at 300 k-points, spin-polarised): 25 s on 16 vCPUs (AMD EPYC).", "The learned potential PET-OMat, relaxations of the shaken end members, with the choice of their supercell (60 atoms): 18 s on 4 vCPUs (Intel Xeon).", "icet and the learned potential PET-OMat, search for a special quasirandom structure, and its relaxation to start DFT from (60 atoms): 24 s on 4 vCPUs (Intel Xeon).", "Together these used 10 vCPU-hours.", "Its runs, timed or not, include those on its pure end members."]}}